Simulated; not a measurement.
{"material": "amorphous Hf₄₈Al₄₀Zr₁₂ oxide", "family": "amorphous high-κ oxides", "design": {"base": "Hf", "second": "Al", "second_percent": 40, "third": "Zr", "third_percent": 12, "fourth": null, "fourth_percent": 0, "nitrogen": 0}, "nominal_atomic_percent": {"Al": 14.29, "Hf": 17.14, "O": 64.29, "Zr": 4.29}, "method": "One cell of this glass, which learned potentials quenched from the melt and DFT then relaxed. One cell's values scatter about the glass's. Springs kept the hot anions from pairing. So fast a quench leaves more disorder than a real glass has, and the composition may really crystallise or unmix. VASP then calculated the cells in r²SCAN+rVV10 at one k-point, without spin. A cell counts as relaxed if no force is over 0.15 eV/Å. A learned potential proposes how the ions follow a strain or a field, and directions in which it slides are pinned. That can leave one cell's modulus a fifth too high. The moduli are Voigt's averages, an upper bound. Neighbours are counted within 1.32 times the cation's usual distance to its three nearest anions, and their means are over the cations. The mean bond length averages each kind of bond's median. The formation energy is from the elements' crystals and molecules, whose runs had their own cutoff and k-meshes, with no correction. The electrons' responses are plain r²SCAN's. The spectrum is of independent electrons on a finer mesh, with the empty bands raised by HSE06's shift. Tauc's line is fitted where α is 30,000 to 200,000 per cm, and no gap is given where it ends well below the cells' lowest transitions. The index is at 633 nm, from ε∞ in a finite field, with that spectrum's dispersion.", "check_against_measurements": {"summary": "Against measurements on dense films and bulk glasses of oxides and oxynitrides, this method's mean error, and its root-mean-square error in a change, were: density 1% low and 5% (45 cases); Young's modulus 18% low and 21% (29 cases); index 1% high and 3% (34 cases); dielectric constant κ 3% low and 37% (76 cases); Tauc gap 13% low and 23% (31 cases, and 1 with no value). Over amorphous materials of all sorts, they were 1% high and 2% for 50 bond lengths, and 1% high and 13% for 53 coordination numbers. No formation energy or thermal conductivity was compared.", "properties": {"density": {"bar": "met", "least_change_taken_as_resolved": "12%"}, "Young's modulus": {"bar": "missed, with an error in a change of 21% (23% among films), against a bar of 11% and 64% for predicting no change", "least_change_taken_as_resolved": "26%"}, "refractive index": {"bar": "missed, with an error in a change of 4.1% among films, against a bar of 3.5% and 19% for predicting no change", "least_change_taken_as_resolved": "7%"}, "dielectric constant κ": {"bar": "missed, with an error in a change of 37% (45% among films), against a bar of 15% and 90% for predicting no change", "least_change_taken_as_resolved": "57%"}, "Tauc gap": {"bar": "missed, with an error in a change of 23%, against a bar of 9% and 39% for predicting no change", "least_change_taken_as_resolved": "26%"}, "mean bond length": {"bar": "missed, with an error in a change of 2.7% among films, against a bar of 2% and 22% for predicting no change", "least_change_taken_as_resolved": "4%"}, "mean coordination number": {"bar": "missed, with an error in a change of 13% (15% among films), against a bar of 10% and 69% for predicting no change", "least_change_taken_as_resolved": "17%"}}}, "atoms_in_the_cell": {"Al": 14, "Hf": 17, "O": 63, "Zr": 4}, "density_g_per_cm3": 6.972, "youngs_modulus_gpa": 172.435, "mean_coordination": 5.829, "mean_bond_length_angstrom": 2.016, "formation_energy_ev_per_atom": -3.537, "static_dielectric_constant": 16.047, "refractive_index": 1.97, "tauc_gap_ev": 5.589, "bulk_modulus_gpa": 134.999, "shear_modulus_gpa": 66.985, "electronic_dielectric_constant": 3.785, "hse06_gap_between_levels_at_gamma_ev": 5.609, "failures": [], "structure_from_the_learned_potential": {"cubic_cell_side_angstrom": 10.453, "positions_angstrom": {"Al": [[9.363, 4.092, 4.111], [6.307, 10.035, 7.459], [9.994, 4.248, 9.794], [6.877, 2.321, 6.889], [2.459, 1.067, 0.909], [3.627, 9.393, 6.838], [7.508, 7.423, 8.487], [2.154, 3.531, 0.461], [9.95, 1.299, 0.098], [7.544, 4.935, 1.594], [6.617, 7.96, 5.606], [7.613, 10.369, 9.936], [1.254, 6.737, 0.16], [2.383, 6.749, 7.691]], "Hf": [[0.862, 2.125, 3.149], [9.091, 10.368, 5.379], [9.602, 2.829, 7.296], [4.491, 2.548, 5.258], [4.344, 6.143, 3.856], [4.84, 3.245, 1.856], [6.948, 3.087, 9.906], [0.156, 9.244, 8.269], [3.479, 9.051, 10.202], [1.686, 1.133, 6.31], [9.542, 6.222, 6.772], [6.267, 8.232, 1.965], [4.729, 6.092, 10.389], [1.878, 4.413, 5.364], [3.751, 10.214, 3.412], [9.018, 7.129, 3.042], [0.686, 9.354, 2.085]], "O": [[7.784, 0.142, 3.928], [5.449, 6.511, 5.43], [5.307, 3.528, 8.486], [7.504, 6.748, 6.755], [2.907, 7.209, 0.507], [7.653, 9.378, 6.35], [6.069, 4.633, 0.588], [9.444, 10.224, 9.635], [1.014, 4.948, 0.045], [5.317, 2.075, 0.227], [10.029, 8.836, 3.717], [2.386, 6.116, 4.196], [4.862, 1.497, 3.48], [9.281, 7.508, 8.501], [3.61, 4.525, 0.591], [0.441, 0.809, 4.691], [3.734, 4.529, 6.093], [1.957, 0.468, 2.564], [10.069, 6.468, 4.672], [1.589, 9.972, 0.182], [9.842, 0.44, 1.808], [8.329, 1.716, 6.099], [7.754, 3.329, 8.076], [2.176, 8.645, 3.358], [9.267, 2.494, 3.351], [9.826, 4.868, 8.196], [7.701, 6.84, 1.441], [7.143, 9.911, 1.199], [10.165, 2.554, 9.254], [6.311, 6.178, 8.918], [5.22, 8.116, 0.187], [3.82, 6.096, 8.431], [0.747, 2.324, 1.0], [2.787, 7.881, 6.401], [8.15, 1.604, 0.253], [2.463, 2.485, 4.638], [5.626, 1.136, 6.496], [7.37, 7.818, 3.909], [0.666, 4.081, 3.739], [3.373, 2.048, 7.038], [1.999, 9.993, 7.633], [6.918, 3.104, 2.211], [3.228, 10.396, 5.366], [8.546, 4.316, 0.271], [2.871, 2.61, 1.901], [7.016, 9.043, 8.866], [9.178, 4.342, 5.829], [10.348, 8.522, 6.352], [6.686, 1.008, 8.684], [1.438, 7.604, 8.972], [4.568, 4.183, 3.662], [4.313, 10.004, 8.545], [6.124, 3.636, 5.939], [10.266, 0.656, 7.202], [4.923, 8.644, 3.431], [5.139, 6.411, 2.079], [0.155, 7.469, 1.386], [2.714, 2.081, 9.853], [8.47, 5.151, 3.085], [1.213, 5.946, 6.638], [3.913, 10.35, 1.163], [1.005, 3.074, 6.64], [5.307, 8.846, 6.538]], "Zr": [[5.468, 5.233, 7.146], [4.387, 1.721, 8.74], [1.265, 7.744, 4.912], [7.88, 1.281, 2.393]]}}, "structure_relaxed_by_dft": {"cubic_cell_side_angstrom": 10.445, "positions_angstrom": {"Al": [[9.354, 4.089, 4.107], [6.311, 10.032, 7.453], [9.98, 4.242, 9.794], [6.895, 2.329, 6.814], [2.464, 1.057, 0.902], [3.628, 9.387, 6.821], [7.514, 7.415, 8.492], [2.15, 3.525, 0.459], [9.926, 1.301, 0.115], [7.528, 4.92, 1.605], [6.617, 7.954, 5.6], [7.592, 10.364, 9.942], [1.255, 6.732, 0.166], [2.384, 6.749, 7.686]], "Hf": [[0.867, 2.13, 3.147], [9.105, 10.332, 5.357], [9.603, 2.815, 7.293], [4.476, 2.548, 5.243], [4.335, 6.173, 3.842], [4.83, 3.255, 1.864], [6.941, 3.088, 9.873], [0.152, 9.248, 8.272], [3.48, 9.02, 10.19], [1.69, 1.133, 6.309], [9.534, 6.207, 6.761], [6.265, 8.215, 1.966], [4.735, 6.071, 10.374], [1.873, 4.416, 5.364], [3.75, 10.199, 3.395], [9.018, 7.122, 3.027], [0.682, 9.357, 2.082]], "O": [[7.775, 0.128, 3.922], [5.449, 6.503, 5.42], [5.29, 3.534, 8.483], [7.503, 6.751, 6.754], [2.907, 7.195, 0.527], [7.659, 9.373, 6.352], [6.064, 4.617, 0.582], [9.426, 10.219, 9.644], [1.013, 4.943, 0.045], [5.319, 2.082, 0.237], [10.01, 8.833, 3.712], [2.379, 6.118, 4.203], [4.857, 1.499, 3.465], [9.29, 7.512, 8.492], [3.604, 4.514, 0.588], [0.455, 0.798, 4.686], [3.719, 4.522, 6.118], [1.958, 0.468, 2.563], [10.061, 6.466, 4.672], [1.585, 9.959, 0.181], [9.826, 0.445, 1.818], [8.35, 1.718, 6.058], [7.735, 3.314, 8.037], [2.175, 8.646, 3.351], [9.262, 2.494, 3.347], [9.806, 4.86, 8.197], [7.7, 6.835, 1.43], [7.125, 9.9, 1.205], [10.136, 2.547, 9.257], [6.317, 6.163, 8.911], [5.214, 8.098, 0.185], [3.819, 6.101, 8.427], [0.741, 2.324, 1.002], [2.795, 7.871, 6.389], [8.129, 1.61, 0.273], [2.456, 2.491, 4.637], [5.644, 1.134, 6.488], [7.359, 7.809, 3.901], [0.662, 4.086, 3.737], [3.381, 2.042, 7.029], [2.002, 9.979, 7.606], [6.902, 3.139, 2.26], [3.247, 10.409, 5.351], [8.529, 4.301, 0.274], [2.863, 2.606, 1.904], [7.009, 9.035, 8.866], [9.179, 4.339, 5.825], [10.345, 8.529, 6.344], [6.666, 1.008, 8.701], [1.458, 7.612, 8.974], [4.523, 4.196, 3.672], [4.303, 9.988, 8.533], [6.114, 3.642, 5.908], [10.251, 0.653, 7.205], [4.897, 8.598, 3.432], [5.161, 6.382, 2.07], [0.154, 7.466, 1.387], [2.713, 2.069, 9.844], [8.476, 5.152, 3.077], [1.206, 5.949, 6.644], [3.908, 10.327, 1.164], [1.013, 3.072, 6.645], [5.308, 8.845, 6.523]], "Zr": [[5.462, 5.229, 7.134], [4.399, 1.72, 8.733], [1.263, 7.743, 4.911], [7.851, 1.296, 2.407]]}}, "run_times": ["melt and quench on the learned potential PET-MAD-S 1.6 (with VASP's single points, to correct its pressure), 6 runs (98 to 101 atoms): 3,508 to 4,659 s each on 4 vCPUs (Intel Xeon).", "r²SCAN+rVV10 relaxation in VASP, 6 runs (98 to 101 atoms): 358 to 732 s each on 16 vCPUs (AMD EPYC).", "r²SCAN response to a field in VASP, 4 runs (98 to 101 atoms): 761 to 1,498 s each on 16 vCPUs (AMD EPYC, Intel Xeon).", "r²SCAN+rVV10 force constants in VASP, 4 runs (98 to 101 atoms): 578 to 878 s each on 16 vCPUs (AMD EPYC, Intel Xeon).", "r²SCAN+rVV10 elastic constants in VASP, 6 runs (98 to 101 atoms): 731 to 1,139 s each on 16 vCPUs (AMD EPYC, Intel Xeon).", "HSE06 levels in VASP, 4 runs (98 to 101 atoms): 125 to 200 s each on 16 vCPUs (AMD EPYC, Intel Xeon).", "r²SCAN optical spectrum in VASP, 4 runs (98 to 101 atoms): 438 to 824 s each on 16 vCPUs (AMD EPYC, Intel Xeon)."]}